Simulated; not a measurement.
{"formula": "MgCoCr4O8", "space_group": "F-43m", "property": "band gap and magnetic moments under pressure", "method": {"name": "r²SCAN+U (U = 2.3 eV on Co and 1 eV on Cr), from cells of slightly less and more volume with the shape and atoms relaxed, at 0 K", "program": "dft", "known_error": "In our tests of r²SCAN on nine mostly stiff crystals without moments, the gap's dE/d ln V was on average 1.0 eV from the measured one and its dE/dP 7 meV per GPa, though a soft crystal's error per GPa can be many times that, and those tests say nothing of a magnet's slopes."}, "notes": ["The remaining notes are on the crystal's structure and ground state.", "In our tests on oxides, the gap in r²SCAN with a U missed measured ones by 0.5 eV on average, and was about as often too wide as too narrow.", "r²SCAN+U can choose the wrong magnetic order, or give one to a crystal that really has none."], "caution": "Some of these results are doubtful; see the notes after them.", "structure": {"cell": {"a": 8.347}, "sites": [["Mg", "4a", 0, 0, 0], ["Co", "4c", 0.25, 0.25, 0.25], ["Cr", "16e", 0.6254, 0.6254, 0.6254], ["O", "16e", 0.3866, 0.3866, 0.3866], ["O", "16e", 0.864, 0.864, 0.864]], "relaxed_in": "r²SCAN+U (U = 2.3 eV on Co and 1 eV on Cr)", "starting_structure": "a calculated one, made by putting other elements into a structure from the Materials Project or the Crystallography Open Database and relaxing it with the learned potential PET-OMat"}, "values": {"gap_slope_with_pressure_meV_per_GPa": 1.7, "gap_slope_with_log_volume_eV": -0.33, "least_direct_gap_slope_with_log_volume_eV": -0.31, "log_moment_slope_with_log_volume": 0.21, "hydrostatic_bulk_modulus_GPa": 192}, "ground_state": {"method": "r²SCAN+U", "program": "dft", "energy_above_hull_meV_per_atom": 1, "band_gap_eV": 3.02, "magnetic_order": "antiferromagnetic"}, "notes_on_the_results": {"notes": ["With 2% less and more volume (steps of 0.02 in ln V), and the shape and atoms relaxed, in the same magnetic order, the pressure changes by +4.01 and −3.68 GPa, which is a bulk modulus of 192 GPa.", "The r²SCAN+U gap changes by +6 meV when squeezed and by −8 meV when stretched, so dE/d ln V is −0.33 eV and dE/dP is 1.7 meV per GPa.", "The least direct gap changes by +5 meV when squeezed and by −7 meV when stretched, so its dE/d ln V is −0.31 eV and its dE/dP is 1.6 meV per GPa.", "The integral of the spin density's size, which is 1.07 μB per atom, changes by −0.42% when squeezed and by +0.42% when stretched, so d ln m/d ln V is 0.21.", "A slope of under 1 eV in the volume is within the method's error, so even its sign is unsure.", "The remaining notes are on the crystal's structure and ground state.", "In rougher runs, whose k-points may differ, another magnetic order lies only 0.5 meV per Co or Cr atom above the one that is given, and has a gap in r²SCAN+U that is about 0.3 eV narrower.", "In its magnetic order, a distortion strains the crystal by up to 0.5% and shifts atoms by up to 0.02 Å, which is averaged out in the structure that is given."]}, "run_times": {"this_property": ["r²SCAN+U relaxation in a fixed cell, 7 runs (28 atoms, 192 k-points, spin-polarised): from 88 s (3 steps) to 2.8 min (4 steps) on 16 vCPUs (AMD EPYC), summing to 14 min.", "r²SCAN+U single point with band energies, 3 runs (28 atoms, 192 k-points, bands at 41 k-points, spin-polarised): 47 to 77 s each on 16 vCPUs (AMD EPYC), summing to 2.9 min.", "Together these used 4.5 vCPU-hours."]}}